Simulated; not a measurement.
{"formula": "C14H12CdN8S2", "space_group": "P-1", "property": "surface energy and band edges", "of": {"face": "(0 0 1)", "terminations": ["S, with C at 0.41 Å beneath it as cut", "H, with N at 0.49 Å beneath it as cut"]}, "method": {"name": "r²SCAN+rVV10 on a slab, with HSE06 for the band edges that are marked so", "program": "dft", "known_error": "In our tests on ten faces, ionisation energies were on average 0.4 eV off in HSE06 and 0.8 in r²SCAN, and up to 1.1 and 1.7 too low (MgO), and seven faces' affinities 0.3 and 0.4 eV off on average, and up to 0.9 and 1.2; the surface energy is untested."}, "notes": ["Layers, chains or molecules can stay where the learned potential left them, with forces under the limit, so the outer atoms' moves are unsure.", "The cut isn't flat, but goes round some atoms.", "The cut breaks 2.3 Cd–N (2.38 Å) bonds per nm², for the two new faces together.", "The slab's two sides differ, so its energy and stress are their means, and any pair of numbers is in the order of the terminations.", "The slab is bare and stoichiometric. A learned potential (PET-OMat) chose its cut and starting positions, from which r²SCAN+rVV10 relaxed it, with its middle held. A reconstruction may have been missed.", "The remaining notes are on the crystal's structure and ground state.", "The gap in r²SCAN+rVV10 is typically 20 to 30% too narrow, by our tests."], "values": {"mean_surface_energy_J_per_m2": 0.23, "ionisation_energy_eV": [6.92, 5.85], "electron_affinity_eV": [4.85, 3.78], "ionisation_energy_hse06_eV": [7.5, 6.43], "electron_affinity_hse06_eV": [4.48, 3.41], "mean_tensile_surface_stress_averaged_over_directions_N_per_m": 0.1, "outer_atoms_move_out_from_slab_middle_A": [{"S": 0.07}, {"H": 0.04}]}, "structure": {"cell": {"a": 5.959, "b": 7.328, "c": 10.306, "alpha": 70.77, "beta": 81.74, "gamma": 84.43}, "sites": [["Cd", "1a", 0, 0, 0], ["C", "2i", 0.1018, 0.2002, 0.3646], ["C", "2i", 0.1175, 0.1133, 0.2612], ["C", "2i", 0.2196, 0.7328, 0.8048], ["C", "2i", 0.2319, 0.6452, 0.703], ["C", "2i", 0.2733, 0.2885, 0.5461], ["C", "2i", 0.2771, 0.162, 0.4589], ["C", "2i", 0.5009, 0.2249, 0.8837], ["N", "2i", 0.0433, 0.8532, 0.8223], ["N", "2i", 0.0735, 0.6778, 0.6187], ["N", "2i", 0.319, 0.1648, 0.9096], ["N", "2i", 0.4196, 0.0179, 0.4554], ["H", "2i", 0.1236, 0.2634, 0.6236], ["H", "2i", 0.2607, 0.016, 0.2471], ["H", "2i", 0.252, 0.4403, 0.4834], ["H", "2i", 0.35, 0.7057, 0.8732], ["H", "2i", 0.375, 0.5472, 0.6893], ["H", "2i", 0.4258, 0.2608, 0.5976], ["S", "2i", 0.2485, 0.6853, 0.1584]], "relaxed_in": "r²SCAN+rVV10", "starting_structure": "a measured one from the Crystallography Open Database", "slab": {"atoms": 111, "thickness_A": 29.0, "surface_cell": {"a": 5.96, "b": 7.33, "gamma": 84.4}}}, "ground_state": {"method": "r²SCAN+rVV10", "program": "dft", "energy_above_hull_meV_per_atom": 273, "magnetic_order": "none"}, "notes_on_the_results": {"notes": ["The remaining notes are on the crystal's structure and ground state.", "Its volume ends 5% smaller than in the measured structure from which it began. The calculation leaves out thermal and zero-point expansion."]}, "run_times": {"this_property": ["The learned potential PET-OMat, first guess at the structure, which DFT may not use (37 atoms): 17 s on 4 vCPUs (AMD EPYC).", "The learned potential PET-OMat, screening and relaxations of candidate slabs, 4 runs: from 12 s (at most 200 atoms) to 14 min (at most 128 atoms, 13 faces) on 16 vCPUs, summing to 20 min.", "r²SCAN+rVV10 relaxation in a fixed cell, 6 runs (cell with vacuum): from 54 s (74 atoms, 9 k-points, 11 steps) to 4.0 min (111 atoms, 6 k-points, 19 steps) on 16 vCPUs (Intel Xeon), summing to 15 min.", "r²SCAN+rVV10 single point, 14 runs: from 8 s (37 atoms, 32 k-points) to 52 s (111 atoms, 8 k-points, cell with vacuum) on 16 vCPUs, summing to 6.2 min.", "r²SCAN+rVV10 single point with band energies, 5 runs: from 6 s (37 atoms, 24 k-points, bands at 1 k-point) to 2.2 min (111 atoms, 8 k-points, bands at 22 k-points, cell with vacuum) on 16 vCPUs, summing to 5.3 min.", "HSE06 single point with band energies (37 atoms, 24 k-points, bands at 1 k-point): 40 s on 16 vCPUs (AMD EPYC).", "HSE06 single point, 3 runs (74 atoms, 6 k-points, cell with vacuum): 62 s to 2.2 min each on 16 vCPUs, summing to 5.1 min.", "Together these used 14 vCPU-hours.", "These runs were for 3 cuts of its faces together."]}}